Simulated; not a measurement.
{"material": "amorphous Hf₈₅Ti₁₅ oxide", "family": "amorphous high-κ oxides", "design": {"base": "Hf", "second": "Ti", "second_percent": 15, "third": null, "third_percent": 0, "fourth": null, "fourth_percent": 0, "nitrogen": 0}, "nominal_atomic_percent": {"Hf": 28.33, "O": 66.67, "Ti": 5.0}, "method": "One cell of this glass, which learned potentials quenched from the melt and DFT then relaxed. One cell's values scatter about the glass's. Springs kept the hot anions from pairing. So fast a quench leaves more disorder than a real glass has, and the composition may really crystallise or unmix. VASP then calculated the cells in r²SCAN+rVV10 at one k-point, without spin. A cell counts as relaxed if no force is over 0.15 eV/Å. A learned potential proposes how the ions follow a strain or a field, and directions in which it slides are pinned. That can leave one cell's modulus a fifth too high. The moduli are Voigt's averages, an upper bound. Neighbours are counted within 1.32 times the cation's usual distance to its three nearest anions, and their means are over the cations. The mean bond length averages each kind of bond's median. The formation energy is from the elements' crystals and molecules, whose runs had their own cutoff and k-meshes, with no correction. The electrons' responses are plain r²SCAN's. The spectrum is of independent electrons on a finer mesh, with the empty bands raised by HSE06's shift. Tauc's line is fitted where α is 30,000 to 200,000 per cm, and no gap is given where it ends well below the cells' lowest transitions. The index is at 633 nm, from ε∞ in a finite field, with that spectrum's dispersion.", "check_against_measurements": {"summary": "Against measurements on dense films and bulk glasses of oxides and oxynitrides, this method's mean error, and its root-mean-square error in a change, were: density 1% low and 5% (45 cases); Young's modulus 18% low and 21% (29 cases); index 1% high and 3% (34 cases); dielectric constant κ 3% low and 37% (76 cases); Tauc gap 13% low and 23% (31 cases, and 1 with no value). Over amorphous materials of all sorts, they were 1% high and 2% for 50 bond lengths, and 1% high and 13% for 53 coordination numbers. No formation energy or thermal conductivity was compared.", "properties": {"density": {"bar": "met", "least_change_taken_as_resolved": "12%"}, "Young's modulus": {"bar": "missed, with an error in a change of 21% (23% among films), against a bar of 11% and 64% for predicting no change", "least_change_taken_as_resolved": "26%"}, "refractive index": {"bar": "missed, with an error in a change of 4.1% among films, against a bar of 3.5% and 19% for predicting no change", "least_change_taken_as_resolved": "7%"}, "dielectric constant κ": {"bar": "missed, with an error in a change of 37% (45% among films), against a bar of 15% and 90% for predicting no change", "least_change_taken_as_resolved": "57%"}, "Tauc gap": {"bar": "missed, with an error in a change of 23%, against a bar of 9% and 39% for predicting no change", "least_change_taken_as_resolved": "26%"}, "mean bond length": {"bar": "missed, with an error in a change of 2.7% among films, against a bar of 2% and 22% for predicting no change", "least_change_taken_as_resolved": "4%"}, "mean coordination number": {"bar": "missed, with an error in a change of 13% (15% among films), against a bar of 10% and 69% for predicting no change", "least_change_taken_as_resolved": "17%"}}}, "atoms_in_the_cell": {"Hf": 28, "O": 66, "Ti": 5}, "density_g_per_cm3": 8.875, "youngs_modulus_gpa": 142.835, "mean_coordination": 6.394, "mean_bond_length_angstrom": 2.089, "formation_energy_ev_per_atom": -3.668, "static_dielectric_constant": 21.733, "refractive_index": 2.152, "tauc_gap_ev": 4.365, "bulk_modulus_gpa": 137.493, "shear_modulus_gpa": 53.825, "electronic_dielectric_constant": 4.479, "hse06_gap_between_levels_at_gamma_ev": 4.251, "failures": [], "structure_from_the_learned_potential": {"cubic_cell_side_angstrom": 10.563, "positions_angstrom": {"Hf": [[2.982, 2.979, 2.811], [4.046, 0.467, 5.58], [0.041, 0.139, 5.184], [9.551, 1.208, 8.636], [7.193, 1.781, 5.924], [8.964, 5.33, 1.846], [9.143, 8.755, 9.611], [3.524, 0.573, 0.457], [9.743, 2.734, 3.638], [3.285, 5.355, 0.402], [5.904, 8.377, 0.755], [0.542, 7.641, 6.589], [5.694, 5.24, 6.468], [0.422, 10.51, 1.695], [5.979, 10.079, 3.213], [1.63, 7.755, 2.858], [5.996, 10.414, 8.249], [5.868, 3.24, 1.035], [8.903, 5.092, 5.745], [7.741, 8.483, 6.218], [0.903, 2.912, 0.178], [5.636, 6.046, 2.82], [10.389, 5.205, 8.889], [3.963, 2.713, 8.373], [1.897, 10.526, 7.88], [1.783, 2.983, 5.854], [1.675, 8.036, 10.038], [4.199, 7.907, 7.915]], "O": [[10.131, 1.119, 0.091], [5.024, 6.537, 0.883], [9.345, 7.099, 5.101], [8.995, 4.617, 3.803], [5.708, 8.068, 2.791], [9.353, 0.978, 2.422], [4.885, 1.134, 9.582], [2.293, 1.877, 9.527], [4.298, 3.794, 10.131], [5.891, 8.747, 6.918], [2.231, 4.376, 4.34], [1.623, 7.184, 4.967], [3.262, 6.885, 9.47], [6.788, 1.614, 2.093], [10.562, 9.324, 3.463], [6.799, 4.824, 10.131], [5.916, 0.985, 4.627], [5.766, 3.736, 7.94], [0.89, 1.769, 4.055], [7.631, 10.49, 6.924], [5.38, 1.436, 7.042], [8.875, 1.376, 4.903], [0.296, 1.26, 7.005], [9.289, 5.666, 10.46], [10.463, 8.885, 0.587], [8.075, 2.242, 7.747], [7.397, 2.373, 10.359], [3.986, 6.571, 6.404], [7.683, 9.131, 4.251], [4.901, 10.04, 1.375], [5.788, 6.439, 8.243], [10.551, 9.95, 8.663], [10.357, 3.573, 5.583], [2.797, 1.587, 7.044], [8.307, 4.988, 8.031], [7.599, 7.627, 10.473], [10.318, 6.824, 2.582], [5.288, 8.901, 9.468], [3.095, 4.028, 6.999], [1.835, 1.482, 1.532], [3.419, 6.755, 3.263], [6.962, 4.55, 2.101], [7.781, 6.812, 2.724], [4.376, 4.439, 2.129], [7.208, 3.819, 5.715], [7.488, 9.726, 1.5], [7.983, 10.474, 9.535], [1.928, 6.845, 1.074], [0.019, 5.74, 6.916], [3.324, 2.105, 4.634], [3.927, 9.968, 7.485], [1.554, 4.697, 9.716], [1.975, 4.082, 1.479], [0.142, 7.309, 8.961], [4.951, 5.177, 4.579], [4.267, 9.721, 4.171], [8.344, 7.702, 8.052], [1.863, 10.137, 5.757], [2.154, 9.43, 1.906], [2.062, 8.343, 7.738], [9.974, 3.508, 1.696], [10.118, 3.156, 9.137], [7.145, 6.429, 5.874], [2.463, 9.855, 9.822], [9.844, 9.175, 6.235], [4.327, 2.002, 1.715]], "Ti": [[7.327, 6.308, 9.172], [8.035, 0.87, 1.051], [7.338, 3.527, 8.868], [3.138, 5.922, 4.832], [9.01, 7.919, 3.496]]}}, "structure_relaxed_by_dft": {"cubic_cell_side_angstrom": 10.56, "positions_angstrom": {"Hf": [[2.976, 2.979, 2.821], [4.039, 0.459, 5.587], [0.05, 0.144, 5.181], [9.542, 1.203, 8.623], [7.195, 1.768, 5.919], [8.967, 5.332, 1.848], [9.152, 8.733, 9.596], [3.514, 0.572, 0.474], [9.745, 2.744, 3.634], [3.279, 5.359, 0.402], [5.888, 8.371, 0.754], [0.527, 7.637, 6.611], [5.685, 5.232, 6.461], [0.423, 10.511, 1.684], [5.965, 10.062, 3.219], [1.637, 7.759, 2.866], [5.997, 10.416, 8.257], [5.853, 3.237, 1.039], [8.899, 5.092, 5.741], [7.746, 8.478, 6.217], [0.901, 2.909, 0.179], [5.63, 6.036, 2.826], [10.375, 5.199, 8.887], [3.969, 2.71, 8.37], [1.904, 10.533, 7.896], [1.791, 2.982, 5.858], [1.676, 8.036, 10.045], [4.191, 7.91, 7.913]], "O": [[10.135, 1.105, 0.083], [5.021, 6.532, 0.883], [9.34, 7.1, 5.111], [8.974, 4.619, 3.799], [5.716, 8.056, 2.794], [9.353, 0.986, 2.42], [4.869, 1.129, 9.58], [2.286, 1.866, 9.525], [4.294, 3.785, 10.132], [5.9, 8.756, 6.939], [2.232, 4.376, 4.344], [1.616, 7.191, 4.973], [3.252, 6.873, 9.463], [6.779, 1.617, 2.099], [0.021, 9.33, 3.457], [6.794, 4.817, 10.122], [5.91, 0.968, 4.629], [5.758, 3.738, 7.939], [0.9, 1.78, 4.059], [7.644, 10.49, 6.919], [5.387, 1.435, 7.044], [8.884, 1.384, 4.897], [0.297, 1.268, 7.005], [9.265, 5.693, 10.452], [10.463, 8.874, 0.582], [8.061, 2.238, 7.748], [7.381, 2.365, 10.357], [4.0, 6.585, 6.392], [7.69, 9.133, 4.249], [4.9, 10.035, 1.383], [5.783, 6.431, 8.234], [10.554, 9.941, 8.657], [10.359, 3.58, 5.564], [2.804, 1.591, 7.047], [8.307, 4.975, 8.027], [7.582, 7.641, 10.442], [10.327, 6.815, 2.59], [5.276, 8.897, 9.468], [3.106, 4.041, 6.996], [1.827, 1.484, 1.538], [3.414, 6.745, 3.258], [6.963, 4.561, 2.086], [7.792, 6.829, 2.711], [4.379, 4.436, 2.124], [7.209, 3.81, 5.724], [7.478, 9.723, 1.492], [7.987, 10.457, 9.516], [1.933, 6.844, 1.083], [0.021, 5.726, 6.92], [3.331, 2.107, 4.642], [3.926, 9.968, 7.487], [1.545, 4.689, 9.719], [1.979, 4.074, 1.479], [0.153, 7.3, 8.948], [4.943, 5.164, 4.574], [4.253, 9.699, 4.174], [8.37, 7.68, 8.027], [1.875, 10.168, 5.753], [2.161, 9.427, 1.879], [2.063, 8.352, 7.732], [9.973, 3.518, 1.682], [10.099, 3.153, 9.14], [7.131, 6.428, 5.86], [2.479, 9.845, 9.82], [9.845, 9.181, 6.229], [4.319, 2.001, 1.718]], "Ti": [[7.318, 6.301, 9.166], [8.027, 0.868, 1.054], [7.326, 3.52, 8.869], [3.131, 5.929, 4.837], [9.014, 7.919, 3.494]]}}, "run_times": ["melt and quench on the learned potential PET-MAD-S 1.6 (with VASP's single points, to correct its pressure), 6 runs (99 atoms): 3,629 to 7,085 s each on 4 vCPUs (AMD EPYC, Intel Xeon).", "r²SCAN+rVV10 relaxation in VASP, 6 runs (99 atoms): 315 to 1,862 s each on 16 vCPUs (AMD EPYC, Intel Xeon).", "r²SCAN response to a field in VASP, 4 runs (99 atoms): 804 to 1,832 s each on 16 vCPUs (AMD EPYC, Intel Xeon).", "r²SCAN+rVV10 force constants in VASP, 4 runs (99 atoms): 613 to 1,265 s each on 16 vCPUs (AMD EPYC, Intel Xeon).", "r²SCAN+rVV10 elastic constants in VASP, 6 runs (99 atoms): 1,036 to 2,099 s each on 16 vCPUs (AMD EPYC, Intel Xeon).", "HSE06 levels in VASP, 4 runs (99 atoms): 167 to 254 s each on 16 vCPUs (AMD EPYC, Intel Xeon).", "r²SCAN optical spectrum in VASP, 4 runs (99 atoms): 536 to 884 s each on 16 vCPUs (AMD EPYC, Intel Xeon)."]}